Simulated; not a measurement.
{"formula": "LaHO", "space_group": "P4/nmm", "property": "electric field gradients and quadrupole couplings", "method": {"name": "r²SCAN", "program": "dft", "known_error": "In our tests on 74 crystals, 83 quadrupole couplings of various elements lay typically 10% from the measured ones, and within 25% four times in five, though small ones can be far off."}, "notes": ["The gradients are for atoms at rest. Vzz is the tensor's principal value of largest size. A coupling is the size of eQVzz/h, for the isotope's tabulated quadrupole moment Q (Stone, IAEA, INDC(NDS)-0833, 2021). A site's number counts its element's sites in the structure's order.", "Our tests had no ²H. Where water or a CH₃, NH₃ or NH₄ group turns, a measured coupling is an average, and can be far smaller.", "The remaining notes are on the crystal's structure and ground state.", "The gap in r²SCAN is typically 20 to 30% too narrow, by our tests."], "values": {"sites": {"La1": {"Vzz_1e21_V_per_m2": -4.1, "asymmetry": 0.0, "Vzz_axis": "along c", "isotope": "139La", "quadrupole_coupling_size_MHz": 20.4, "highest_NQR_line_MHz": 4.38}, "La2": {"Vzz_1e21_V_per_m2": 6.17, "asymmetry": 0.0, "Vzz_axis": "along c", "isotope": "139La", "quadrupole_coupling_size_MHz": 30.7, "highest_NQR_line_MHz": 6.58}, "La3": {"Vzz_1e21_V_per_m2": 17.7, "asymmetry": 0.64, "Vzz_axis": "at 90° to its shortest bond (to O)", "isotope": "139La", "quadrupole_coupling_size_MHz": 88.3, "highest_NQR_line_MHz": 18.1}, "O": {"Vzz_1e21_V_per_m2": -0.43, "asymmetry": 0.2, "isotope": "17O", "quadrupole_coupling_size_MHz": 0.264, "highest_NQR_line_MHz": 0.078}, "H": {"Vzz_1e21_V_per_m2": -0.066, "asymmetry": 0.39, "isotope": "2H", "quadrupole_coupling_size_MHz": 0.0046, "highest_NQR_line_MHz": 0.0039}}}, "structure": {"origin_choice": 2, "cell": {"a": 8.074, "c": 5.713}, "sites": [["La", "2a", 0.75, 0.25, 0], ["La", "2c", 0.25, 0.25, 0.0581], ["La", "4e", 0, 0, 0.5], ["O", "8i", 0.25, 0.5139, 0.2588], ["H", "8i", 0.25, 0.0189, 0.7572]], "relaxed_in": "r²SCAN", "starting_structure": "a calculated one from the Materials Project"}, "ground_state": {"method": "r²SCAN", "program": "dft", "energy_above_hull_meV_per_atom": 0, "magnetic_order": "none"}, "run_times": {"this_property": ["r²SCAN single point with electric field gradients (24 atoms, 175 k-points): 7 s on 16 vCPUs (AMD EPYC)."]}}